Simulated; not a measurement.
{"material": "amorphous Al₂Si₂O₇ on monolayer WS₂", "family": "amorphous insulators on monolayer channels", "design": {"channel": "WS2", "host": "Al", "guest": "Si", "share": 0.5, "nitrogen": 0}, "what": "one periodic stack of amorphous Al₂Si₂O₇ and monolayer WS₂, with two interfaces", "formula": "Al24W12H8O88S24Si24", "method": "A stack is periodic, with one perfect trigonal prismatic sheet of 12 formula units between the two faces of a film of the insulator. The film was melted and quenched alone by the learned potential PET-MAD, with every mass set to 25 u, and four hydrogens on each face, which extra anions balance (two H₂O in an oxide). Restraints kept it within 21 Å, the anions apart, and each hydrogen on an anion near its face. That potential, with D3's dispersion, laid the sheet on the film and set the stack's height. Then r²SCAN+rVV10 relaxed its atoms for up to about eight steps at Γ, and r²SCAN at one other k-point lined up the sheet and the film's middle by the potentials at their atoms. The insulator's edges are medians over 6 cells of the glass alone, which PET-MAD quenched and r²SCAN relaxed. They are from PBE0 with 1/ε∞ of exact exchange, in one snapshot of PET-MAD's zero-point and 300 K vibrations. The sheet is cut from the 2H crystal, as r²SCAN+rVV10 relaxes that. Its edges are the free sheet's in HSE06, each moved as spin–orbit coupling moves r²SCAN's. The code is our DFT code, but for the crystal, the spin–orbit shifts and the glass's ε∞, which are VASP's.", "check_against_measurements": {"summary": "This method failed its check, against 20 barriers for holes by photoemission on MoS₂ and WS₂ of one or more layers. A change of insulator was 1.31 eV off (root mean square), where 0.5 was allowed and predicting no change gives 1.28. The values were 1.0 eV off, and the worst, one each of TiO₂ and ZnO, 2.5 eV. Three changes of channel on silica were 0.95 eV off, against 0.57. Six conduction edges by internal photoemission were from 0.4 eV too low to 1.4 eV too high. These figures are from before hydrogen was tethered to the anions in the melt. The channel's gap, which the barrier for electrons subtracts, is unchecked, as are the density, the permittivity and the bonds.", "properties": {}}, "caveats": ["The barriers rest on the dipoles of the film's faces, which the potential and the assumed amount of hydrogen set, and the standard errors leave that out. The potential feels no long-range field, and nothing keeps a film unpolarised. So a stack's barriers are for the film's middle, between faces whose own can differ by 2 eV. An insulator that is grown on a sheet may meet it quite differently, and its screening of the sheet's gap isn't included.", "A stack has a gap if r²SCAN gives it over 0.3 eV at its one k-point. The others are averaged in, and the mean is unsound if they are the majority.", "By our own rule, a cell is partly crystallised if its cations' strongest Bragg peak is over half a perfect crystal's. Glassy ones have 0.15 to 0.4 of it, and some lie between.", "The hybrid's gaps of these glasses can miss those of real films by about 2 eV either way. Silica's is 9.9 eV against a measured 8.9 (Afanas'ev and Stesmans, 2000).", "The quick quench leaves defects in some films, such as molecules of water, or silicon with under four anions."], "against_photoemission": "This very pair wasn't compared. In the check's Al₂O₃ on monolayer WS₂, the barrier for holes is 0.32 eV above one group's measured value. In the check's SiO₂ on monolayer WS₂, the barrier for holes is 0.97 eV above one group's measured value. In the check's SiO₂ on multilayer WS₂, the insulator's conduction edge over the channel's valence edge is 0.59 eV above one group's measured value, and the barrier for holes is 0.85 eV above one group's measured value. This design may miss by another amount.", "this_stack": {"electron_barrier_ev": 1.107, "hole_barrier_ev": 5.358, "r2scan_gap_at_one_k_point_ev": 2.459}, "mean_of_all_stacks": {"electron_barrier_ev": 2.26, "hole_barrier_ev": 4.204, "percent_with_a_gap": 100.0}, "partly_crystallised": false, "strongest_bragg_peak_of_the_cations": 0.235, "closest_pair_across_without_hydrogen": {"atoms": "S–O", "angstrom": 2.8}, "hydrogens_on_no_anion": 0, "oxygens_with_two_or_more_hydrogens": 1, "silicons_with_under_four_anions": 0, "quench_ps": 13.8, "structure_from_learned_potential": {"lattice_angstrom": [[10.97, 0.0, 0.0], [-5.485, 9.5, 0.0], [0.0, 0.0, 25.825]], "sites_fractional": [["W", 0.1686, 0.6857, 0.0611], ["S", 0.8346, 0.3526, 0.0007], ["S", 0.8359, 0.3527, 0.1219], ["W", 0.3344, 0.0188, 0.0617], ["S", 0.0022, 0.6862, 0.0008], ["S", 0.0023, 0.6868, 0.1219], ["W", 0.169, 0.1862, 0.0607], ["S", 0.8362, 0.8534, 0.0005], ["S", 0.8349, 0.8535, 0.1215], ["W", 0.3352, 0.519, 0.0601], ["S", 0.0023, 0.1856, 0.0003], ["S", 0.0025, 0.1859, 0.1215], ["W", 0.502, 0.8527, 0.061], ["S", 0.1685, 0.5196, 0.9999], ["S", 0.1698, 0.5191, 0.1212], ["W", 0.5023, 0.3547, 0.0618], ["S", 0.1686, 0.0185, 0.0008], ["S", 0.1682, 0.0202, 0.1217], ["W", 0.6693, 0.6867, 0.061], ["S", 0.3361, 0.3525, 0.0001], ["S", 0.3351, 0.354, 0.121], ["W", 0.8359, 0.0198, 0.0611], ["S", 0.5031, 0.6869, 1.0], ["S", 0.5011, 0.685, 0.1204], ["W", 0.669, 0.1871, 0.0616], ["S", 0.3359, 0.8535, 0.0007], ["S", 0.3362, 0.8524, 0.1217], ["W", 0.8357, 0.5196, 0.0615], ["S", 0.5003, 0.1876, 0.0026], ["S", 0.5018, 0.1867, 0.1221], ["W", 0.0019, 0.8526, 0.0613], ["S", 0.6692, 0.5198, 0.0008], ["S", 0.6691, 0.5212, 0.1221], ["W", 0.0022, 0.3526, 0.0609], ["S", 0.6688, 0.0203, 0.0008], ["S", 0.6688, 0.0197, 0.1211], ["O", 0.0488, 0.3802, 0.6179], ["Al", 0.3219, 0.9508, 0.3924], ["O", 0.2527, 0.375, 0.6962], ["O", 0.7976, 0.5692, 0.8371], ["O", 0.5035, 0.5091, 0.738], ["O", 0.5423, 0.1134, 0.9013], ["O", 0.5352, 0.7758, 0.4719], ["O", 0.7991, 0.0277, 0.6906], ["Si", 0.5206, 0.0635, 0.7458], ["O", 0.6833, 0.3952, 0.5561], ["Si", 0.8226, 0.7273, 0.8527], ["O", 0.716, 0.4756, 0.3914], ["O", 0.9739, 0.7942, 0.8811], ["O", 0.4064, 0.0751, 0.7092], ["O", 0.6955, 0.738, 0.4133], ["Al", 0.8602, 0.6314, 0.6466], ["Si", 0.3353, 0.3936, 0.5215], ["Si", 0.3243, 0.9645, 0.6607], ["O", 0.1257, 0.5514, 0.7174], ["O", 0.5024, 0.0741, 0.808], ["O", 0.2725, 0.6487, 0.4849], ["O", 0.5739, 0.7464, 0.7956], ["O", 0.4697, 0.5243, 0.2313], ["O", 0.505, 0.7205, 0.3069], ["Si", 0.3893, 0.6337, 0.4506], ["O", 0.0665, 0.1424, 0.6454], ["O", 0.845, 0.8112, 0.7969], ["O", 0.5091, 0.3203, 0.8411], ["O", 0.216, 0.4385, 0.5417], ["O", 0.6855, 0.184, 0.7364], ["Si", 0.3083, 0.1958, 0.3397], ["Si", 0.961, 0.4582, 0.7147], ["Al", 0.9611, 0.0157, 0.4993], ["O", 0.6602, 0.1422, 0.5375], ["O", 0.7265, 0.004, 0.414], ["Al", 0.0738, 0.8738, 0.4512], ["O", 0.9649, 0.1981, 0.3616], ["O", 0.9841, 0.5414, 0.3401], ["Si", 0.6905, 0.8637, 0.4414], ["O", 0.9788, 0.1593, 0.5292], ["Al", 0.8858, 0.7239, 0.5299], ["O", 0.4093, 0.3332, 0.3058], ["O", 0.9108, 0.7008, 0.4607], ["Al", 0.7939, 0.66, 0.4064], ["O", 0.7036, 0.6704, 0.5482], ["O", 0.4348, 0.9842, 0.6162], ["O", 0.4434, 0.6909, 0.565], ["Si", 0.7608, 0.9025, 0.6487], ["Al", 0.6142, 0.4952, 0.5772], ["Al", 0.619, 0.7796, 0.5406], ["Si", 0.7443, 0.3091, 0.5263], ["O", 0.6571, 0.22, 0.3755], ["O", 0.0265, 0.9642, 0.2389], ["Al", 0.029, 0.3158, 0.5541], ["Al", 0.0952, 0.3027, 0.6666], ["O", 0.1494, 0.127, 0.3143], ["Si", 0.5527, 0.7456, 0.8576], ["O", 0.7596, 0.3417, 0.4655], ["O", 0.2727, 0.4763, 0.301], ["O", 0.4592, 0.9241, 0.3898], ["O", 0.9294, 0.6469, 0.584], ["O", 0.954, 0.1543, 0.2602], ["Si", 0.3493, 0.6328, 0.3287], ["O", 0.26, 0.4698, 0.7905], ["Al", 0.5827, 0.7035, 0.2504], ["Al", 0.9169, 0.8335, 0.2902], ["O", 0.7863, 0.33, 0.8498], ["O", 0.7269, 0.4627, 0.2741], ["Si", 0.2638, 0.7032, 0.7267], ["Al", 0.6034, 0.2365, 0.849], ["Al", 0.6077, 0.0522, 0.5951], ["O", 0.7539, 0.7137, 0.2559], ["O", 0.2223, 0.2684, 0.2317], ["O", 0.7273, 0.1801, 0.637], ["Si", 0.7782, 0.1647, 0.6922], ["Si", 0.1082, 0.7004, 0.3367], ["O", 0.5688, 0.8949, 0.874], ["O", 0.3818, 0.651, 0.7128], ["O", 0.0539, 0.5758, 0.8456], ["Si", 0.2829, 0.6203, 0.5466], ["O", 0.0094, 0.9951, 0.4333], ["O", 0.9157, 0.3903, 0.5446], ["Si", 0.0847, 0.1254, 0.2543], ["O", 0.1886, 0.9795, 0.6414], ["O", 0.4385, 0.4237, 0.5689], ["Al", 0.2509, 0.5942, 0.8305], ["Si", 0.0575, 0.9982, 0.6598], ["O", 0.2599, 0.9977, 0.4506], ["O", 0.4067, 0.5038, 0.4732], ["Al", 0.4466, 0.9493, 0.8651], ["Al", 0.0006, 0.5202, 0.5962], ["O", 0.6178, 0.8451, 0.2112], ["O", 0.895, 0.8788, 0.6343], ["Al", 0.3216, 0.1812, 0.4521], ["O", 0.3893, 0.6325, 0.8728], ["O", 0.5199, 0.9245, 0.7264], ["Al", 0.6519, 0.6057, 0.7028], ["O", 0.9404, 0.2962, 0.7068], ["O", 0.6765, 0.9151, 0.598], ["Si", 0.3439, 0.406, 0.265], ["O", 0.6822, 0.7183, 0.8791], ["O", 0.8664, 0.6992, 0.3438], ["O", 0.2455, 0.214, 0.3959], ["Al", 0.6279, 0.0474, 0.3709], ["O", 0.0668, 0.7828, 0.7812], ["O", 0.3509, 0.0788, 0.3455], ["Si", 0.3456, 0.4873, 0.7385], ["O", 0.9162, 0.5062, 0.6609], ["Al", 0.5499, 0.7893, 0.7362], ["O", 0.7726, 0.8996, 0.4989], ["O", 0.6541, 0.7673, 0.6864], ["O", 0.2695, 0.863, 0.8741], ["Al", 0.0463, 0.1024, 0.3767], ["O", 0.0736, 0.7886, 0.2892], ["O", 0.674, 0.5436, 0.6428], ["O", 0.1413, 0.8029, 0.3887], ["O", 0.2891, 0.7367, 0.7874], ["O", 0.1742, 0.641, 0.5801], ["O", 0.7071, 0.0514, 0.311], ["O", 0.8452, 0.6845, 0.7122], ["O", 0.2365, 0.1723, 0.8925], ["O", 0.2526, 0.7068, 0.3192], ["O", 0.0211, 0.9004, 0.5212], ["O", 0.8804, 0.4669, 0.7636], ["O", 0.2517, 0.8064, 0.686], ["O", 0.2588, 0.2339, 0.5034], ["Si", 0.9545, 0.8135, 0.7548], ["Al", 0.8167, 0.515, 0.3315], ["O", 0.0284, 0.9565, 0.7207], ["O", 0.4993, 0.2728, 0.4429], ["Si", 0.8677, 0.0944, 0.3151], ["O", 0.3534, 0.6123, 0.3913], ["O", 0.8961, 0.9583, 0.3304], ["Si", 0.8836, 0.4847, 0.8271], ["Al", 0.1051, 0.7719, 0.848], ["Si", 0.6504, 0.3169, 0.4193], ["H", 0.6265, 0.9241, 0.2305], ["H", 0.7368, 0.6153, 0.2582], ["H", 0.6302, 0.3884, 0.2738], ["H", 0.1462, 0.8436, 0.2643], ["H", 0.5541, 0.4208, 0.8392], ["H", 0.3226, 0.229, 0.873], ["H", 0.2165, 0.0767, 0.8892], ["H", 0.6085, 0.1121, 0.9258]]}, "structure_after_r2scan": {"lattice_angstrom": [[10.97, 0.0, 0.0], [-5.485, 9.5, 0.0], [0.0, 0.0, 25.825]], "sites_fractional": [["W", 0.1825, 0.7252, 0.0614], ["S", 0.8483, 0.3919, 0.0008], ["S", 0.8496, 0.3921, 0.1226], ["W", 0.349, 0.0588, 0.0616], ["S", 0.0158, 0.7248, 0.0009], ["S", 0.0161, 0.7258, 0.1224], ["W", 0.1824, 0.2251, 0.0607], ["S", 0.8493, 0.8923, 0.0003], ["S", 0.8485, 0.8917, 0.1221], ["W", 0.3481, 0.5577, 0.06], ["S", 0.0151, 0.225, 0.0003], ["S", 0.0162, 0.2249, 0.1219], ["W", 0.5156, 0.8916, 0.0615], ["S", 0.1808, 0.5585, 0.9999], ["S", 0.1829, 0.5581, 0.1217], ["W", 0.5155, 0.3931, 0.0616], ["S", 0.1825, 0.0577, 0.0003], ["S", 0.182, 0.0589, 0.1219], ["W", 0.6826, 0.7256, 0.061], ["S", 0.3494, 0.3913, 0.9996], ["S", 0.3477, 0.3921, 0.1212], ["W", 0.849, 0.0584, 0.0614], ["S", 0.5162, 0.726, 1.0], ["S", 0.5132, 0.7222, 0.1207], ["W", 0.6824, 0.2259, 0.062], ["S", 0.3494, 0.8924, 0.001], ["S", 0.3492, 0.8918, 0.1224], ["W", 0.8492, 0.5586, 0.0617], ["S", 0.5155, 0.2273, 0.0018], ["S", 0.5152, 0.2261, 0.1227], ["W", 0.0153, 0.8917, 0.0613], ["S", 0.683, 0.5586, 0.0006], ["S", 0.6824, 0.5595, 0.1223], ["W", 0.0153, 0.3916, 0.0612], ["S", 0.6823, 0.0593, 0.0011], ["S", 0.6823, 0.0583, 0.1224], ["O", 0.046, 0.3696, 0.6196], ["Al", 0.3188, 0.9415, 0.3929], ["O", 0.246, 0.3645, 0.7011], ["O", 0.7953, 0.5617, 0.8385], ["O", 0.5011, 0.5067, 0.7398], ["O", 0.5336, 0.1042, 0.9012], ["O", 0.5308, 0.7637, 0.4733], ["O", 0.7983, 0.022, 0.6906], ["Si", 0.5145, 0.0518, 0.7454], ["O", 0.6795, 0.3824, 0.5589], ["Si", 0.8232, 0.7214, 0.8527], ["O", 0.7115, 0.4654, 0.3909], ["O", 0.9754, 0.7913, 0.88], ["O", 0.3982, 0.0621, 0.7095], ["O", 0.6893, 0.7255, 0.4142], ["Al", 0.8535, 0.6165, 0.647], ["Si", 0.3299, 0.3812, 0.5221], ["Si", 0.3203, 0.956, 0.6596], ["O", 0.121, 0.5421, 0.7154], ["O", 0.4998, 0.0583, 0.8082], ["O", 0.2685, 0.6379, 0.4866], ["O", 0.5745, 0.748, 0.7957], ["O", 0.4678, 0.5213, 0.2334], ["O", 0.5026, 0.7119, 0.3098], ["Si", 0.3841, 0.6225, 0.4519], ["O", 0.068, 0.1376, 0.6461], ["O", 0.8421, 0.8004, 0.7959], ["O", 0.5068, 0.3034, 0.8322], ["O", 0.2109, 0.4257, 0.5427], ["O", 0.678, 0.1772, 0.7353], ["Si", 0.3066, 0.1891, 0.3407], ["Si", 0.9561, 0.4487, 0.7156], ["Al", 0.9578, 0.0036, 0.5003], ["O", 0.6573, 0.1324, 0.5364], ["O", 0.7217, 0.9926, 0.416], ["Al", 0.0705, 0.8626, 0.4518], ["O", 0.9625, 0.1871, 0.3635], ["O", 0.9792, 0.5328, 0.3412], ["Si", 0.6855, 0.8514, 0.4427], ["O", 0.9736, 0.1448, 0.5316], ["Al", 0.881, 0.7116, 0.5303], ["O", 0.4065, 0.3276, 0.3075], ["O", 0.9054, 0.6898, 0.4608], ["Al", 0.7894, 0.6498, 0.406], ["O", 0.6986, 0.657, 0.549], ["O", 0.4324, 0.9803, 0.6151], ["O", 0.4395, 0.678, 0.5664], ["Si", 0.7579, 0.8955, 0.6493], ["Al", 0.6084, 0.4821, 0.5787], ["Al", 0.6149, 0.7675, 0.5419], ["Si", 0.7418, 0.2999, 0.5272], ["O", 0.6535, 0.2079, 0.3786], ["O", 0.0253, 0.9573, 0.2397], ["Al", 0.0242, 0.3017, 0.5564], ["Al", 0.0912, 0.2941, 0.6696], ["O", 0.148, 0.1175, 0.3152], ["Si", 0.5572, 0.7444, 0.8582], ["O", 0.7585, 0.3408, 0.467], ["O", 0.268, 0.4677, 0.3023], ["O", 0.4548, 0.9126, 0.391], ["O", 0.9249, 0.6354, 0.5846], ["O", 0.9537, 0.1475, 0.2621], ["Si", 0.3455, 0.6236, 0.33], ["O", 0.2601, 0.4782, 0.7928], ["Al", 0.5802, 0.701, 0.2518], ["Al", 0.9139, 0.8258, 0.2895], ["O", 0.7844, 0.3219, 0.8502], ["O", 0.7284, 0.4546, 0.2727], ["Si", 0.2597, 0.694, 0.7238], ["Al", 0.6016, 0.2239, 0.848], ["Al", 0.6045, 0.0439, 0.5946], ["O", 0.7507, 0.7087, 0.2555], ["O", 0.2216, 0.262, 0.2331], ["O", 0.7257, 0.1713, 0.6362], ["Si", 0.7727, 0.1561, 0.6923], ["Si", 0.1038, 0.691, 0.337], ["O", 0.579, 0.8954, 0.8756], ["O", 0.3786, 0.6423, 0.7107], ["O", 0.0516, 0.5721, 0.8446], ["Si", 0.2787, 0.6077, 0.5481], ["O", 0.0065, 0.9843, 0.4341], ["O", 0.912, 0.3773, 0.5461], ["Si", 0.084, 0.1185, 0.2549], ["O", 0.1848, 0.971, 0.64], ["O", 0.433, 0.4101, 0.5695], ["Al", 0.254, 0.6096, 0.8332], ["Si", 0.055, 0.991, 0.6593], ["O", 0.2571, 0.9872, 0.4514], ["O", 0.4009, 0.4917, 0.474], ["Al", 0.4481, 0.9379, 0.8662], ["Al", 0.9966, 0.5078, 0.5975], ["O", 0.6185, 0.8493, 0.2167], ["O", 0.8925, 0.8748, 0.6334], ["Al", 0.3189, 0.1707, 0.4528], ["O", 0.3942, 0.6335, 0.873], ["O", 0.5213, 0.9195, 0.7222], ["Al", 0.65, 0.599, 0.7043], ["O", 0.9345, 0.2866, 0.7083], ["O", 0.6719, 0.9049, 0.5984], ["Si", 0.3423, 0.4003, 0.2661], ["O", 0.6839, 0.7135, 0.8787], ["O", 0.8609, 0.6897, 0.3434], ["O", 0.2421, 0.2044, 0.3971], ["Al", 0.624, 0.0359, 0.3726], ["O", 0.0666, 0.7751, 0.7801], ["O", 0.3507, 0.0731, 0.3475], ["Si", 0.342, 0.4837, 0.741], ["O", 0.9086, 0.492, 0.6612], ["Al", 0.5447, 0.7815, 0.7359], ["O", 0.7691, 0.8863, 0.4999], ["O", 0.6528, 0.7604, 0.6869], ["O", 0.2719, 0.8191, 0.8722], ["Al", 0.0437, 0.091, 0.3774], ["O", 0.0695, 0.7786, 0.2892], ["O", 0.668, 0.5334, 0.6441], ["O", 0.1366, 0.7948, 0.3888], ["O", 0.2933, 0.7378, 0.7829], ["O", 0.1698, 0.6283, 0.5815], ["O", 0.7053, 0.0436, 0.313], ["O", 0.8446, 0.677, 0.7114], ["O", 0.2128, 0.0732, 0.8509], ["O", 0.249, 0.6979, 0.3203], ["O", 0.0178, 0.8877, 0.5215], ["O", 0.8768, 0.4604, 0.7641], ["O", 0.2476, 0.7952, 0.6822], ["O", 0.2532, 0.2215, 0.5039], ["Si", 0.9542, 0.8061, 0.7545], ["Al", 0.8121, 0.5063, 0.3308], ["O", 0.0258, 0.948, 0.7199], ["O", 0.4973, 0.2663, 0.4447], ["Si", 0.8659, 0.0856, 0.3164], ["O", 0.3468, 0.6012, 0.3927], ["O", 0.8942, 0.9491, 0.3312], ["Si", 0.8812, 0.4779, 0.8281], ["Al", 0.1081, 0.774, 0.8472], ["Si", 0.6479, 0.3095, 0.4204], ["H", 0.6245, 0.9252, 0.2374], ["H", 0.7336, 0.6109, 0.2554], ["H", 0.6375, 0.3741, 0.2667], ["H", 0.1386, 0.8265, 0.2623], ["H", 0.5429, 0.4018, 0.838], ["H", 0.3011, 0.1593, 0.845], ["H", 0.1924, 0.0799, 0.8868], ["H", 0.5946, 0.1084, 0.9293]]}, "definitions": "The barrier for holes is the channel's valence edge less the insulator's, and that for electrons is the insulator's conduction edge less the channel's. By our own rule, the glass's valence edge passes over one filled level for every 20 anions, which in oxides usually puts it 0.2 to 0.7 eV under the highest, and with nitrogen can put it further. Its conduction edge passes over up to as many empty levels that are spread over fewer than ten atoms.", "run_times": ["r²SCAN and HSE06 on the channel in our DFT code, 2 runs (3 to 12 atoms): 22 to 28 s each on 16 vCPUs (AMD EPYC, Intel Xeon).", "melt, quench and vibrations of the glass with PET-MAD, 6 runs (121 atoms): 1,973 to 2,787 s each on 4 vCPUs (AMD EPYC).", "r²SCAN relaxation of the glass in our DFT code, 6 runs (121 atoms): 88 to 274 s each on 16 vCPUs (AMD EPYC).", "levels of the glass in our DFT code, once with HSE06 and twice with dielectric-dependent PBE0, 6 runs (121 atoms): 221 to 248 s each on 16 vCPUs (AMD EPYC).", "melt and quench of the film with PET-MAD, 16 runs (144 atoms): 880 to 1,830 s each on 4 vCPUs (AMD EPYC, Intel Xeon).", "relaxation of the sheet on the film with PET-MAD and D3, 16 runs (180 atoms): 445 to 787 s each on 4 vCPUs (AMD EPYC).", "r²SCAN+rVV10 relaxation of the stack in our DFT code, 16 runs (180 atoms): 59 to 213 s each on 16 vCPUs (AMD EPYC, Intel Xeon)."]}